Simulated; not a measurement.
{"material": "amorphous Zr₅₅Hf₄₅ oxide", "family": "amorphous high-κ oxides", "design": {"base": "Hf", "second": "Zr", "second_percent": 55, "third": null, "third_percent": 0, "fourth": null, "fourth_percent": 0, "nitrogen": 0}, "nominal_atomic_percent": {"Hf": 15.0, "O": 66.67, "Zr": 18.33}, "method": "One cell of this glass, which learned potentials quenched from the melt and DFT then relaxed. One cell's values scatter about the glass's. Springs kept the hot anions from pairing. So fast a quench leaves more disorder than a real glass has, and the composition may really crystallise or unmix. VASP then calculated the cells in r²SCAN+rVV10 at one k-point, without spin. A cell counts as relaxed if no force is over 0.15 eV/Å. A learned potential proposes how the ions follow a strain or a field, and directions in which it slides are pinned. That can leave one cell's modulus a fifth too high. The moduli are Voigt's averages, an upper bound. Neighbours are counted within 1.32 times the cation's usual distance to its three nearest anions, and their means are over the cations. The mean bond length averages each kind of bond's median. The formation energy is from the elements' crystals and molecules, whose runs had their own cutoff and k-meshes, with no correction. The electrons' responses are plain r²SCAN's. The spectrum is of independent electrons on a finer mesh, with the empty bands raised by HSE06's shift. Tauc's line is fitted where α is 30,000 to 200,000 per cm, and no gap is given where it ends well below the cells' lowest transitions. The index is at 633 nm, from ε∞ in a finite field, with that spectrum's dispersion.", "check_against_measurements": {"summary": "Against measurements on dense films and bulk glasses of oxides and oxynitrides, this method's mean error, and its root-mean-square error in a change, were: density 1% low and 5% (45 cases); Young's modulus 18% low and 21% (29 cases); index 1% high and 3% (34 cases); dielectric constant κ 3% low and 37% (76 cases); Tauc gap 13% low and 23% (31 cases, and 1 with no value). Over amorphous materials of all sorts, they were 1% high and 2% for 50 bond lengths, and 1% high and 13% for 53 coordination numbers. No formation energy or thermal conductivity was compared.", "properties": {"density": {"bar": "met", "least_change_taken_as_resolved": "12%"}, "Young's modulus": {"bar": "missed, with an error in a change of 21% (23% among films), against a bar of 11% and 64% for predicting no change", "least_change_taken_as_resolved": "26%"}, "refractive index": {"bar": "missed, with an error in a change of 4.1% among films, against a bar of 3.5% and 19% for predicting no change", "least_change_taken_as_resolved": "7%"}, "dielectric constant κ": {"bar": "missed, with an error in a change of 37% (45% among films), against a bar of 15% and 90% for predicting no change", "least_change_taken_as_resolved": "57%"}, "Tauc gap": {"bar": "missed, with an error in a change of 23%, against a bar of 9% and 39% for predicting no change", "least_change_taken_as_resolved": "26%"}, "mean bond length": {"bar": "missed, with an error in a change of 2.7% among films, against a bar of 2% and 22% for predicting no change", "least_change_taken_as_resolved": "4%"}, "mean coordination number": {"bar": "missed, with an error in a change of 13% (15% among films), against a bar of 10% and 69% for predicting no change", "least_change_taken_as_resolved": "17%"}}}, "known_limit": "In the comparison with measurements, five of nine films with much La or Zr had a calculated κ of 1.6 to 1.8 times the measured one, though two of LaLuO₃ had a third too little. So a rise in κ that comes from adding either may not be real.", "atoms_in_the_cell": {"Hf": 15, "O": 68, "Zr": 19}, "density_g_per_cm3": 7.313, "youngs_modulus_gpa": 138.268, "mean_coordination": 6.529, "mean_bond_length_angstrom": 2.134, "formation_energy_ev_per_atom": -3.674, "bulk_modulus_gpa": 139.676, "shear_modulus_gpa": 51.785, "failures": [], "structure_from_the_learned_potential": {"cubic_cell_side_angstrom": 10.804, "positions_angstrom": {"Hf": [[8.405, 0.036, 0.576], [3.814, 0.242, 5.756], [10.002, 10.59, 7.915], [6.126, 8.673, 1.472], [7.399, 2.104, 5.793], [10.352, 2.798, 7.173], [4.473, 3.418, 5.193], [7.851, 7.972, 9.066], [1.698, 5.634, 3.145], [2.678, 2.058, 8.487], [9.655, 2.955, 10.437], [1.557, 8.858, 6.721], [9.598, 10.764, 4.537], [6.523, 6.095, 3.415], [6.363, 2.495, 9.162]], "O": [[0.729, 7.018, 6.759], [6.865, 1.535, 7.547], [9.764, 7.396, 9.08], [5.069, 10.024, 9.659], [7.604, 7.582, 2.34], [6.538, 5.391, 1.441], [4.143, 4.885, 6.517], [0.735, 4.465, 6.906], [10.318, 4.818, 0.207], [3.259, 7.599, 6.862], [7.521, 0.055, 5.075], [8.498, 5.453, 3.278], [2.926, 6.199, 4.636], [6.353, 10.695, 1.155], [2.563, 0.573, 9.937], [6.21, 7.954, 7.814], [9.885, 10.074, 10.145], [1.871, 0.921, 1.718], [2.592, 7.939, 2.868], [8.476, 3.639, 1.405], [4.942, 7.15, 2.645], [1.205, 9.367, 0.859], [5.114, 1.72, 2.068], [7.568, 6.236, 10.126], [1.986, 3.915, 1.745], [8.325, 9.477, 7.631], [5.4, 1.498, 4.915], [9.759, 1.56, 8.837], [6.013, 7.004, 5.223], [1.149, 6.098, 9.155], [5.245, 7.593, 10.802], [4.547, 6.285, 8.583], [1.056, 1.491, 7.427], [7.704, 1.765, 10.488], [8.143, 6.419, 7.215], [2.665, 9.365, 4.927], [2.783, 3.633, 4.208], [9.86, 7.465, 1.051], [5.503, 4.312, 3.511], [9.33, 1.151, 6.314], [3.883, 9.608, 1.387], [7.548, 2.306, 3.532], [8.43, 10.539, 2.606], [0.338, 4.159, 3.561], [6.411, 3.937, 5.949], [5.629, 9.444, 3.426], [7.618, 8.991, 10.758], [3.114, 10.146, 7.455], [9.479, 4.057, 8.544], [4.568, 1.791, 9.359], [0.741, 9.355, 8.517], [9.046, 3.489, 5.607], [0.173, 6.735, 3.708], [8.687, 8.631, 4.742], [10.796, 9.951, 6.039], [1.498, 6.489, 1.049], [3.655, 2.088, 6.67], [2.726, 8.109, 9.875], [5.625, 3.52, 0.073], [10.002, 1.372, 0.911], [0.1, 9.641, 3.333], [5.18, 9.545, 5.926], [2.667, 0.833, 4.104], [10.489, 1.674, 3.792], [3.655, 5.519, 0.333], [6.369, 4.421, 8.623], [0.932, 2.681, 10.176], [2.741, 4.045, 8.837]], "Zr": [[8.638, 5.793, 0.998], [4.264, 8.55, 8.577], [6.398, 0.437, 3.239], [9.29, 3.541, 3.598], [1.599, 2.427, 3.157], [7.089, 8.918, 5.994], [0.793, 0.414, 0.035], [6.028, 5.708, 7.104], [2.072, 9.944, 2.85], [0.543, 7.921, 10.302], [6.359, 3.329, 1.906], [10.062, 5.914, 7.71], [4.365, 0.429, 0.224], [9.685, 7.976, 3.081], [3.33, 7.507, 0.948], [1.72, 4.644, 10.657], [2.439, 5.665, 7.412], [5.488, 5.491, 10.298], [4.013, 7.823, 4.546]]}}, "structure_relaxed_by_dft": {"cubic_cell_side_angstrom": 10.768, "positions_angstrom": {"Hf": [[8.372, 0.048, 0.588], [3.798, 0.246, 5.744], [9.989, 10.585, 7.893], [6.098, 8.647, 1.456], [7.372, 2.091, 5.77], [10.301, 2.802, 7.144], [4.452, 3.401, 5.171], [7.834, 7.976, 9.041], [1.721, 5.615, 3.146], [2.655, 2.028, 8.461], [9.634, 2.954, 10.397], [1.559, 8.845, 6.712], [9.578, 10.73, 4.521], [6.489, 6.064, 3.395], [6.336, 2.477, 9.134]], "O": [[0.74, 7.003, 6.714], [6.802, 1.51, 7.513], [9.732, 7.367, 9.04], [5.069, 9.998, 9.674], [7.569, 7.546, 2.315], [6.517, 5.357, 1.43], [4.147, 4.87, 6.481], [0.741, 4.432, 6.854], [10.297, 4.817, 0.189], [3.267, 7.604, 6.856], [7.497, 0.042, 5.065], [8.47, 5.448, 3.274], [2.864, 6.204, 4.711], [6.34, 10.677, 1.176], [2.554, 0.546, 9.91], [6.202, 7.934, 7.801], [9.84, 10.064, 10.089], [1.919, 0.915, 1.699], [2.582, 7.882, 2.882], [8.461, 3.631, 1.404], [4.915, 7.109, 2.629], [1.206, 9.32, 0.869], [5.054, 1.703, 2.069], [7.537, 6.228, 10.077], [1.996, 3.883, 1.71], [8.319, 9.449, 7.598], [5.374, 1.479, 4.904], [9.653, 1.591, 8.8], [5.987, 6.968, 5.205], [1.165, 6.083, 9.098], [5.222, 7.566, 10.753], [4.545, 6.262, 8.546], [0.994, 1.426, 7.446], [7.663, 1.781, 10.492], [8.113, 6.411, 7.16], [2.649, 9.348, 4.915], [2.784, 3.688, 4.153], [9.828, 7.448, 1.04], [5.486, 4.278, 3.49], [9.29, 1.149, 6.288], [3.889, 9.569, 1.412], [7.518, 2.28, 3.518], [8.41, 10.482, 2.611], [0.337, 4.142, 3.504], [6.39, 3.918, 5.907], [5.611, 9.384, 3.443], [7.591, 8.974, 10.736], [3.099, 10.154, 7.452], [9.453, 4.072, 8.516], [4.535, 1.784, 9.324], [0.743, 9.309, 8.504], [9.011, 3.485, 5.585], [0.189, 6.708, 3.691], [8.66, 8.586, 4.729], [10.768, 9.919, 6.018], [1.491, 6.461, 1.049], [3.597, 2.101, 6.63], [2.723, 8.081, 9.849], [5.573, 3.494, 0.063], [9.974, 1.371, 0.918], [0.11, 9.6, 3.326], [5.15, 9.501, 5.922], [2.655, 0.849, 4.1], [10.456, 1.668, 3.784], [3.643, 5.496, 0.335], [6.362, 4.388, 8.587], [0.933, 2.653, 10.114], [2.742, 4.019, 8.785]], "Zr": [[8.607, 5.781, 0.977], [4.27, 8.53, 8.576], [6.37, 0.418, 3.243], [9.259, 3.536, 3.565], [1.608, 2.425, 3.13], [7.071, 8.885, 5.979], [0.793, 0.399, 0.043], [6.02, 5.685, 7.073], [2.076, 9.898, 2.844], [0.554, 7.868, 10.261], [6.33, 3.296, 1.883], [10.031, 5.911, 7.65], [4.323, 0.46, 0.261], [9.646, 7.941, 3.071], [3.318, 7.477, 0.955], [1.726, 4.628, 10.598], [2.441, 5.651, 7.341], [5.47, 5.466, 10.254], [4.005, 7.803, 4.567]]}}, "run_times": ["melt and quench on the learned potential PET-MAD-S 1.6 (with VASP's single points, to correct its pressure), 4 runs (99 atoms): 7,047 to 10,570 s each on 4 vCPUs (AMD EPYC).", "r²SCAN+rVV10 relaxation in VASP, 6 runs (99 to 102 atoms): 249 to 1,304 s each on 16 vCPUs (AMD EPYC, Intel Xeon).", "r²SCAN response to a field in VASP, 4 runs (99 to 102 atoms): 1,124 to 2,703 s each on 16 vCPUs (AMD EPYC, Intel Xeon).", "r²SCAN+rVV10 force constants in VASP, 4 runs (99 to 102 atoms): 477 to 981 s each on 16 vCPUs (AMD EPYC, Intel Xeon).", "r²SCAN+rVV10 elastic constants in VASP, 5 runs (99 to 102 atoms): 745 to 1,423 s each on 16 vCPUs (AMD EPYC, Intel Xeon).", "HSE06 levels in VASP, 4 runs (99 to 102 atoms): 217 to 410 s each on 16 vCPUs (AMD EPYC).", "r²SCAN optical spectrum in VASP, 4 runs (99 to 102 atoms): 616 to 945 s each on 16 vCPUs (AMD EPYC).", "melt and quench on the learned potential PET-MAD-S 1.6, 2 runs (102 atoms): 5,128 to 8,525 s each on 4 vCPUs (AMD EPYC, Intel Xeon).", "r²SCAN+rVV10 elastic constants in VASP, with no result: 856 s on 16 vCPUs (AMD EPYC)."]}